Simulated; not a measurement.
{"series": "Permittivity and gap: perovskite BaZrO₃ with 1 Ga for Zr in 8 formula units, made neutral, in the lowest arrangement found, stress-free", "what_changes": "what makes it neutral", "about": "These values are gathered from the members' own records, and the series may have further members that aren't given here. A pair of members is compared in the methods that have both. The methods disagree on it if two put it in opposite orders, each by more than any stated margin, and it's otherwise too close to tell if one is within that margin. Signs are counted likewise. A percentage is null where the mean size is within the margin. Agreement between methods doesn't show that they're right.", "quantities": [{"quantity": "1000 over the mean static permittivity", "methods_and_checks": ["DFT in VASP at 0 K, in small ordered cells, from structures that the learned potential PET-MAD proposed. Each functional has its own relaxations. A ferroelectric cell's permittivity is that of one frozen domain. So a dopant or strain that makes it more polar can lower it here, and yet raise it at room temperature, by bringing the Curie point nearer. No such permittivity has a check against measurements. Of the checks against measurements that bear on such cells, r²SCAN+rVV10 passed 2 and missed 1, as the members' records say. It missed the check of changes with doping and alloying. A doped cell is one arrangement in one shape of cell, either of which can decide the sign of a change."], "members": [{"member": "1 F for O", "note": "By formal charges, its ions' shifts give a polarisation in µC/cm² of 1.6 in r²SCAN+rVV10, 1.5 in PBEsol and 1.5 in the LDA. Its own record lists a doubt.", "r²SCAN+rVV10": 24.6, "PBEsol": 21.4, "LDA": 23.9}, {"member": "1 Nb for Zr", "note": "As the cell repeats, its added Nb and Ga atoms form endless rows of sites under 4 Å apart. By formal charges, its ions' shifts give a polarisation in µC/cm² of 1.3 in r²SCAN+rVV10, 0 in PBEsol and 0 in the LDA. Its own record lists a doubt.", "r²SCAN+rVV10": 14.2, "PBEsol": 12.6, "LDA": 18.0}, {"member": "1 Ta for Zr", "note": "Its own record lists a doubt.", "r²SCAN+rVV10": 21.6, "PBEsol": 19.1, "LDA": 21.7}, {"member": "1 interstitial H", "note": "Its own record lists a doubt.", "r²SCAN+rVV10": 23.7, "PBEsol": 20.8, "LDA": 22.9}], "agreement": {"margin": 0.4, "all methods": {"on_each_member's_sign": {"agree": 4, "disagree": 0}, "on_each_pair's_order": {"agree": 6, "disagree": 0}}, "PBEsol against r²SCAN+rVV10": {"on_each_member's_sign": {"agree": 4, "disagree": 0}, "on_each_pair's_order": {"agree": 6, "disagree": 0}, "mean_difference": -2.55, "mean_absolute_difference_as_percent_of_the_mean_size": 12.1, "mean_absolute_difference_in_changes_between_members_as_percent_of_their_mean_size": 15.6}, "LDA against r²SCAN+rVV10": {"on_each_member's_sign": {"agree": 4, "disagree": 0}, "on_each_pair's_order": {"agree": 6, "disagree": 0}, "mean_difference": 0.6, "mean_absolute_difference_as_percent_of_the_mean_size": 6.4, "mean_absolute_difference_in_changes_between_members_as_percent_of_their_mean_size": 43.8}}}, {"quantity": "the permittivity between fields of ±1 MV/cm along the most polarisable axis", "methods_and_checks": ["DFT in VASP at 0 K, in small ordered cells, from structures that the learned potential PET-MAD proposed. Each functional has its own relaxations. For such cells it has no check against measurements. A doped cell is one arrangement in one shape of cell, either of which can decide the sign of a change."], "members": [{"member": "1 F for O", "note": "Its own record lists a doubt.", "r²SCAN+rVV10": 43.6, "PBEsol": 50.5, "LDA": 44.9}, {"member": "1 Nb for Zr", "note": "As the cell repeats, its added Nb and Ga atoms form endless rows of sites under 4 Å apart. The field switches it in r²SCAN+rVV10. Its own record lists a doubt.", "r²SCAN+rVV10": 78.9, "PBEsol": 76.5, "LDA": 60.3}, {"member": "1 Ta for Zr", "note": "Its own record lists a doubt.", "r²SCAN+rVV10": 48.7, "PBEsol": 53.9, "LDA": 46.1}, {"member": "1 interstitial H", "note": "Its own record lists a doubt.", "r²SCAN+rVV10": 44.2, "PBEsol": 52.7, "LDA": 48.6}], "agreement": {"margin": 1.8, "all methods": {"on_each_member's_sign": {"agree": 4, "disagree": 0}, "on_each_pair's_order": {"agree": 3, "disagree": 1, "too_close_to_tell": 2}}, "PBEsol against r²SCAN+rVV10": {"on_each_member's_sign": {"agree": 4, "disagree": 0}, "on_each_pair's_order": {"agree": 4, "disagree": 0, "too_close_to_tell": 2}, "mean_difference": 4.55, "mean_absolute_difference_as_percent_of_the_mean_size": 10.7, "mean_absolute_difference_in_changes_between_members_as_percent_of_their_mean_size": 31.2}, "LDA against r²SCAN+rVV10": {"on_each_member's_sign": {"agree": 4, "disagree": 0}, "on_each_pair's_order": {"agree": 3, "disagree": 1, "too_close_to_tell": 2}, "mean_difference": -3.88, "mean_absolute_difference_as_percent_of_the_mean_size": 12.5, "mean_absolute_difference_in_changes_between_members_as_percent_of_their_mean_size": 66.0}}}, {"quantity": "the gap, in eV", "methods_and_checks": ["DFT in VASP at 0 K, in small ordered cells, from structures that the learned potential PET-MAD proposed. Each functional has its own relaxations, but for the hybrids and any G₀W₀, which are on the r²SCAN+rVV10 structures. Of the checks against measurements that bear on such cells, HSE06 passed 1 and missed none, as the members' records say. A doped cell is one arrangement in one shape of cell, either of which can decide the sign of a change."], "members": [{"member": "1 F for O", "note": "Its own record lists a doubt.", "r²SCAN+rVV10": 3.68, "PBEsol": 3.18, "LDA": 3.2, "HSE06": 4.71, "dielectric-dependent hybrid": 5.08}, {"member": "1 Nb for Zr", "note": "As the cell repeats, its added Nb and Ga atoms form endless rows of sites under 4 Å apart. Its own record lists a doubt.", "r²SCAN+rVV10": 3.04, "PBEsol": 2.62, "LDA": 2.64, "HSE06": 4.06, "dielectric-dependent hybrid": 4.36}, {"member": "1 Ta for Zr", "note": "Its own record lists a doubt.", "r²SCAN+rVV10": 3.37, "PBEsol": 2.9, "LDA": 2.9, "HSE06": 4.38, "dielectric-dependent hybrid": 4.69}, {"member": "1 interstitial H", "note": "Its own record lists a doubt.", "r²SCAN+rVV10": 3.67, "PBEsol": 3.2, "LDA": 3.23, "HSE06": 4.7, "dielectric-dependent hybrid": 5.05}], "agreement": {"margin": 0.02, "all methods": {"on_each_member's_sign": {"agree": 4, "disagree": 0}, "on_each_pair's_order": {"agree": 5, "disagree": 1}}, "PBEsol against r²SCAN+rVV10": {"on_each_member's_sign": {"agree": 4, "disagree": 0}, "on_each_pair's_order": {"agree": 5, "disagree": 0, "too_close_to_tell": 1}, "mean_difference": -0.465, "mean_absolute_difference_as_percent_of_the_mean_size": 13.5, "mean_absolute_difference_in_changes_between_members_as_percent_of_their_mean_size": 10.8}, "LDA against r²SCAN+rVV10": {"on_each_member's_sign": {"agree": 4, "disagree": 0}, "on_each_pair's_order": {"agree": 5, "disagree": 0, "too_close_to_tell": 1}, "mean_difference": -0.448, "mean_absolute_difference_as_percent_of_the_mean_size": 13.0, "mean_absolute_difference_in_changes_between_members_as_percent_of_their_mean_size": 12.2}, "HSE06 against r²SCAN+rVV10": {"on_each_member's_sign": {"agree": 4, "disagree": 0}, "on_each_pair's_order": {"agree": 5, "disagree": 0, "too_close_to_tell": 1}, "mean_difference": 1.02, "mean_absolute_difference_as_percent_of_the_mean_size": 29.7, "mean_absolute_difference_in_changes_between_members_as_percent_of_their_mean_size": 3.2}, "dielectric-dependent hybrid against r²SCAN+rVV10": {"on_each_member's_sign": {"agree": 4, "disagree": 0}, "on_each_pair's_order": {"agree": 5, "disagree": 0, "too_close_to_tell": 1}, "mean_difference": 1.35, "mean_absolute_difference_as_percent_of_the_mean_size": 39.4, "mean_absolute_difference_in_changes_between_members_as_percent_of_their_mean_size": 13.5}}}]}